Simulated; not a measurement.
{"formula": "TiNb3N4", "space_group": "Pm-3m", "property": "surface energy and work function", "of": {"face": "(2 1 1)", "termination": "half a plane of Nb2N2, with TiNbN2 at 0.89 Å beneath it as cut"}, "method": {"name": "r²SCAN on a slab", "program": "dft", "known_error": "In our r²SCAN tests, work functions were 0.2 eV too low on average and up to 0.7 (37 faces of 16 crystals), and five elements' mean surface energies within 21% of measurement; compounds' are untested."}, "notes": ["The surface stress is rough: in our test on one face of a metal, it went from 0.8 to 1.9 N/m with the mesh and the thickness.", "The cut leaves half of one plane on each side, and a face that ends in a whole plane can have very different values.", "The cut breaks 25.6 Nb–N (2.19 Å), 25.6 Nb–Nb (3.09 Å), 21.3 Ti–Nb (3.09 Å) and 8.5 Ti–N (2.19 Å) bonds per nm², for the two new faces together.", "The slab is bare and stoichiometric. A learned potential (PET-OMat) chose its cut and starting positions, from which r²SCAN relaxed it, with its middle held. A reconstruction may have been missed, and no other thickness was tried."], "caution": "Some of these results are doubtful; see the notes after them.", "values": {"surface_energy_J_per_m2": 2.18, "work_function_eV": 3.89, "tensile_surface_stress_averaged_over_directions_N_per_m": 0.1, "outer_atoms_move_out_from_slab_middle_A": {"Nb": -0.35, "N": -0.27}}, "structure": {"cell": {"a": 4.373}, "sites": [["Ti", "1a", 0, 0, 0], ["Nb", "3c", 0, 0.5, 0.5], ["N", "1b", 0.5, 0.5, 0.5], ["N", "3d", 0.5, 0, 0]], "relaxed_in": "r²SCAN", "starting_structure": "an ordered model of a disordered alloy, made by putting other elements into a structure from the Materials Project or the Crystallography Open Database and relaxing it with the learned potential PET-OMat", "slab": {"atoms": 48, "thickness_A": 10.7, "surface_cell": {"a": 6.18, "b": 7.58, "gamma": 90.0}}}, "ground_state": {"method": "r²SCAN", "program": "dft", "energy_above_hull_meV_per_atom": 178, "magnetic_order": "none"}, "notes_on_the_results": {"notes": ["Relaxed in a learned potential, the crystal itself gains a little by distorting, which may have lowered this surface energy by up to 0.16 J/m²."]}, "run_times": {"this_property": ["The learned potential PET-OMat, first guess at the structure, which DFT may not use (8 atoms): 7 s on 4 vCPUs (AMD EPYC).", "The learned potential PET-OMat, screening and relaxations of candidate slabs, 4 runs (at most 112 atoms): from 37 s (1 face) to 51 s (7 faces) on 16 vCPUs (Intel Xeon), summing to 2.9 min.", "r²SCAN relaxation in a fixed cell, 5 runs (cell with vacuum): from 42 s (40 atoms, 36 k-points, 11 steps) to 4.3 min (64 atoms, 24 k-points, 8 steps) on 16 vCPUs, summing to 9.6 min.", "r²SCAN single point, 5 runs (cell with vacuum): from 27 s (40 atoms, 81 k-points) to 2.3 min (64 atoms, 81 k-points) on 16 vCPUs (AMD EPYC), summing to 7.0 min.", "r²SCAN single point, 4 runs (8 atoms): from 32 s (2,106 k-points) to 65 s (2,664 k-points) on 4 vCPUs (AMD EPYC), summing to 3.5 min.", "Together these used 5.4 vCPU-hours.", "These runs were for 5 cuts of its faces together."]}}